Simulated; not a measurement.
{"formula": "NiCr3S6", "space_group": "R-3", "property": "lattice thermal conductivity", "of": {"temperature_K": 600}, "method": {"name": "the phonons' Boltzmann equation with three-phonon, four-phonon and isotope scattering but none by electrons or spins, and wave-like tunnelling between branches, on forces from r²SCAN", "program": "The DFT code, phono3py 4.13 and FourPhonon 1.3, with our own scripts for the force constants", "known_error": "In our test on six metals, against the lattice's part in published calculations that have the electrons' scattering, three came within 15% and three were about 2 to 4 times too high, and four carbides and nitrides that we checked for their high values were 4 to 9 times too high."}, "notes": ["The crystal is taken as perfectly ordered, and any mixing of its elements on one kind of site, as in a solid solution, would usually lower the conductivity, and greatly if their masses differ widely.", "The conductivity is a mean over directions, for the perfect lattice as it is at 0 K, whether or not that survives to this temperature.", "The force constants were fitted to the forces in 142 randomly displaced supercells, without the long-range forces of Born charges, which need a gap.", "The forces are those of the ferrimagnetic state that was calculated, at 0 K. Heat that the spins carry is left out, and so is their scattering of phonons. That scattering would lower the lattice's part, above all where the spins are disordered.", "In r²SCAN the crystal has no gap, or one of under 0.1 eV. Heat that electrons carry, which is most of a good metal's, is left out, and so is their scattering of phonons. In our test, InAs, InSb and black phosphorus, whose calculated gaps are under 0.1 eV, came within 13% of their measured conductivities. Cu, TiC and θ-TaN came within 15% of the lattice's part in published calculations that have that scattering, but W was 4 times as high. Al was about 2 to 3.5 times as high as published even without it. TiN, HfN, TaC and NbC, which were checked for their high values, were 4 to 9 times as high as published lattice parts.", "The strongest bonds set the cubic forces' share, which says little of a loosely held atom.", "The carriers' medians are weighted by the heat that each mode carries, and that of the free path needn't be the product of the other two. These medians follow whichever modes still carry the heat, so more scattering can raise them.", "The carriers' speed along a direction is only its part that way, and the figures that name no direction are of the mean.", "Branches are counted from the lowest at each wavevector.", "The phonons' mesh has 1,089 wavevectors, and a listed mode's share of the heat is that of all its equivalent wavevectors together. The modes nearest Γ also stand for the longer waves that the mesh misses, so their shares, and those of the lowest frequencies, depend on the mesh.", "Tunnelling between branches is in the conductivity, and is left out of the shares of the heat and of the medians.", "An element's sites are numbered in the order in which the structure lists them.", "The heat capacity and the diffusivity too are the vibrations' alone.", "The supercells' electrons are smeared by 0.2 eV, which weakens any anomaly that comes from the Fermi surface.", "Wavevectors q are in the reciprocal axes of the conventional cell.", "The remaining notes are on the crystal's structure and ground state.", "Without a U, r²SCAN can turn an insulating sulfide or selenide with moments into a metal, as r²SCAN did GaV₄S₈ in our tests, though most such metals had no gap in HSE06 either.", "r²SCAN can give a metal moments that are too large, or that the real one lacks, and can choose the wrong order."], "caution": "The crystal's structure or ground state is in some doubt; see the notes after the results.", "values": {"conductivity_W_per_m_K": 2.5, "conductivity_by_axis_W_per_m_K": {"a": 3.0, "b": 3.0, "c": 1.4}, "isotopically_pure_conductivity_W_per_m_K": 2.5, "conductivity_in_100_nm_grains_W_per_m_K": 2.0, "conductivity_by_axis_within_one_100_nm_grain_W_per_m_K": {"a": 2.5, "b": 2.5, "c": 1.2}, "frequency_below_which_heat_is_carried_in_100_nm_grains_cm-1": {"50%": 74, "90%": 150}, "percent_of_heat_by_the_lowest_three_branches_in_100_nm_grains": 84, "lattice_thermal_diffusivity_mm2_per_s": 1.0, "isochoric_heat_capacity_MJ_per_m3_K": 2.39, "heat_carriers": {"median_free_path_nm": 15, "median_speed_km_per_s": 3.1, "median_lifetime_ps": 4.5, "percent_of_heat_capacity_that_carries_half_the_heat": 0.99}, "heat_carriers_along_the_best_direction": {"median_speed_km_per_s": 2.6, "median_lifetime_ps": 4.3, "percent_of_heat_capacity_that_carries_half_the_heat": 0.62}, "heat_carriers_along_the_worst_direction": {"median_speed_km_per_s": 2.0, "median_lifetime_ps": 5.4, "percent_of_heat_capacity_that_carries_half_the_heat": 0.42}, "frequency_below_which_heat_is_carried_cm-1": {"50%": 69, "90%": 139}, "percent_of_heat_by_frequency_cm-1": {"0 to 40": 23, "40 to 60": 16, "60 to 80": 26, "80 to 100": 19, "100 to 120": 4, "120 to 140": 3, "140 to 160": 3, "160 to 180": 3, "over 180": 4}, "percent_of_heat_by_branch": {"1": 25, "2": 32, "3": 30, "4": 1, "5": 1, "6": 1, "7 to 30": 10}, "modes_that_carry_the_most_heat": [{"branch": 3, "at": "q = (1/11, 0, 0)", "equivalent_wavevectors": 6, "frequency_cm-1": 36, "speed_km_per_s": 6.0, "lifetime_ps": 22, "percent_of_heat": 7.9}, {"branch": 2, "at": "q = (1/11, 0, 0)", "equivalent_wavevectors": 6, "frequency_cm-1": 22, "speed_km_per_s": 3.7, "lifetime_ps": 21, "percent_of_heat": 3.0}, {"branch": 3, "at": "q = (0, 0, 1/3)", "equivalent_wavevectors": 2, "frequency_cm-1": 32, "speed_km_per_s": 4.7, "lifetime_ps": 24, "percent_of_heat": 2.4}, {"branch": 3, "at": "q = (1/11, 1/11, 0)", "equivalent_wavevectors": 6, "frequency_cm-1": 61, "speed_km_per_s": 5.7, "lifetime_ps": 8.8, "percent_of_heat": 2.4}, {"branch": 1, "at": "q = (1/11, 0, 1/3)", "equivalent_wavevectors": 6, "frequency_cm-1": 27, "speed_km_per_s": 2.9, "lifetime_ps": 22, "percent_of_heat": 1.9}, {"branch": 1, "at": "q = (0, 1/11, 1/3)", "equivalent_wavevectors": 6, "frequency_cm-1": 26, "speed_km_per_s": 2.9, "lifetime_ps": 20, "percent_of_heat": 1.7}, {"branch": 3, "at": "q = (0, 1/11, 1/3)", "equivalent_wavevectors": 6, "frequency_cm-1": 48, "speed_km_per_s": 5.3, "lifetime_ps": 5.6, "percent_of_heat": 1.6}, {"branch": 3, "at": "q = (1/11, 0, 1/3)", "equivalent_wavevectors": 6, "frequency_cm-1": 48, "speed_km_per_s": 5.3, "lifetime_ps": 5.5, "percent_of_heat": 1.5}], "heat_capacity_weighted_anharmonic_linewidth_percent_of_frequency": 3.8, "cubic_forces_at_classical_thermal_displacements_percent_of_harmonic": 25, "four_phonon_percent_of_heat_carrying_phonons_scattering": 14, "tunnelling_percent_of_conductivity": 11}, "structure": {"cell": {"a": 5.954, "c": 16.455}, "sites": [["Ni", "3a", 0, 0, 0], ["Cr", "3b", 0, 0, 0.5], ["Cr", "6c", 0, 0, 0.1757], ["S", "18f", 0.006, 0.3461, 0.7534]], "relaxed_in": "r²SCAN", "starting_structure": "a calculated one from the Alexandria database"}, "ground_state": {"method": "r²SCAN", "program": "dft", "energy_above_hull_meV_per_atom": 50, "magnetic_order": "ferrimagnetic"}, "notes_on_the_results": {"notes": ["The conductivity would be 15% higher without four-phonon scattering, and 1% higher in the relaxation-time approximation.", "Our own correction for the longest sound waves, which phono3py's mesh samples poorly, gives 9% of the conductivity.", "The grains' walls are taken to scatter every phonon. The conductivity in grains includes 0.28 W/(m K) of tunnelling, which was calculated again with the walls' scattering added to the modes' widths. The values by axis within one grain include tunnelling.", "Tunnelling isn't calculated again for the mean values without four-phonon scattering and with one isotope of each element, but is held at 0.28 W/(m K).", "By the fitted force constants, the lowest optical mode at Γ is 133 cm⁻¹, moving the atoms mostly perpendicular to c, with 78% of its kinetic energy on Ni and 15% on Cr (12% on Cr2); and the lowest mode of the waves that double the cell, at q = (0, 0, 3/2), is 67 cm⁻¹, moving the atoms mostly perpendicular to c, with 50% of its kinetic energy on S and 50% on Cr (35% on Cr2 and 15% on Cr1). A mode can be low because its atoms are heavy, so these shares needn't show which atom is held most loosely.", "A separate calculation of its harmonic spectrum, by frozen waves, found no imaginary mode at its own wavevectors.", "The remaining notes are on the crystal's structure and ground state.", "The Ni ions lie on a symmetry axis and, by a rough count from the net moment, may have their d level partly filled, and no run started from a Jahn–Teller distortion that alternates from ion to ion. So r²SCAN could have missed a gap that needs such a distortion, or an order of the orbitals or charges."]}, "run_times": {"this_property": ["Drawing of randomly displaced supercells: 1 s on 4 vCPUs (AMD EPYC).", "r²SCAN single point, 146 runs (spin-polarised): from 19 s (30 atoms, 45 k-points) to 3.2 min (50 atoms, 72 k-points) on 16 vCPUs, summing to 1.8 h.", "phono3py and FourPhonon, phonon Boltzmann transport with three-phonon scattering and randomly sampled four-phonon processes, after a fit of force constants to given forces (10 atoms, 1,089 three-phonon q-points): 4.3 min on 16 vCPUs (AMD EPYC).", "Together these used 30 vCPU-hours."]}}